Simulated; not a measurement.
{"formula": "Ti5B6", "space_group": "Cmmm", "property": "barrier to an atom's migration", "of": {"atom": "B", "mechanism": "vacancy", "path": "the easiest that leads in all three directions"}, "method": {"name": "r²SCAN in a supercell, on paths from nudged elastic bands in the learned potential PET-MAD", "program": "The DFT code, with UPET 0.3.1 and ASE 3.30 for the paths", "known_error": ""}, "notes": ["The barrier is the least energy, above the lowest form of one isolated vacancy, at which the hops that were found join into one network in three directions. The energy to make the vacancy, its binding to other defects, and zero-point motion are left out.", "The supercell has 99 atoms and repeats every 9.1 Å, with the crystal's lattice held. The vacancy is neutral, since the crystal is a metal.", "The potential's own figures and the size corrections come from structures that the learned potential PET-MAD relaxed and DFT didn't. The potential was trained on r²SCAN.", "Each energy has its own size correction, for the strain between the defect and its periodic copies, which the potential finds in a cell of 297 atoms.", "An element's sites are numbered in the order in which the structure lists them.", "The search follows a limited number of forms and hops, and can miss a lower path.", "Fixed settings of the search for hops, unless a run says otherwise: BFGS relaxes the defect's forms to 0.015 eV/Å or for 150 steps, whichever comes first. Each hop is first relaxed halfway along, in up to 5 of the roomiest ways past the atoms in between. Only hops that may bear on a barrier, and a few more, get a band, by one of those ways. Another way gets one only if its middle lies below that band's top, so a lower way can be missed. A band starts with 5 to 9 images between its ends, and has springs of 1 eV/Å² and the improved tangent. FIRE moves it to 0.3 eV/Å or for 25 steps, and then, with its top image climbing and looser limits for the others, to 0.04 eV/Å or for 80 steps. A band that passes a resting place is split there. A top image that hasn't settled is then moved on its own, by BFGS. A hop is given up if its ends relax to other places, if over 0.12 eV/Å is left on its top image, or if an atom jumps over 2.2 Å between images. In a larger cell BFGS relaxes each form and saddle to 0.01 eV/Å or for 110 steps, with a saddle kept from moving along its unstable mode, or along its band if none is found. It counts as lost there if its fastest atom's distance to one of its 4 nearest neighbours changes by over 0.3 Å. Any band still running 120 minutes into the search is stopped, and so is any relaxation at 180 minutes.", "Fixed settings of the denser bands in PET-MAD: up to 12 hops that still have no saddle, and may decide the easiest path or the barrier that was asked for, get such bands from two starts, and keep the lower. Those have 7 to 35 images between their ends, whatever number the run has set, and springs of 5 eV/Å². FIRE moves them whole for up to 250 steps, and only then do their top images climb, by BFGS. They are given up 220 minutes into the search, and in this potential the search's other two limits on time are 180 minutes longer than usual.", "Fixed settings of DFT's correction of a hop: it takes up to 10 quasi-Newton steps, which start from the potential's force constants and move no atom over 0.2 Å. They end once the next is predicted to change the energy by under 0.02 eV, or 0.06 after the last that is allowed, and that change is added. A saddle whose first forces reach 0.15 eV/Å (rms) is also tested by a step off it, if any step is left."], "caution": "Some of these results are doubtful; see the notes after them.", "values": {"barrier_in_all_three_directions_eV": 5.99, "hops_calculated_in_DFT": [{"between": "B3 and B1", "length_Å": 4.48, "direction": "in the bc plane", "saddle_above_the_lowest_form_eV": 5.99}], "energy_above_the_lowest_form_eV": {"B2": 0.0, "B3": 0.01}, "neighbours_of_the_moving_atom": {"at_the_limiting_saddle": "1 B at 1.60 Å and 3 Ti at 1.93 to 2.01 Å", "nearest_other_atom_there": "B at 2.43 Å", "nearest_B_there_had_they_not_moved": "1.53 Å", "nearest_B_when_it_is_on_its_lattice_site": "2 at 1.81 Å"}, "size_correction_in_the_barrier_eV": -0.13, "by_the_learned_potential_alone": {"barrier_in_all_three_directions_eV": 5.88, "energies_along_the_limiting_hop_without_size_correction_eV": [0.01, 1.95, 5.28, 5.77, 5.19, 5.03, 5.5, 6.01, 5.41, 4.68, 5.47, 4.66, 3.05, 0.25], "limiting_hop_bows_by_Å": 1.7}}, "structure": {"cell": {"a": 3.037, "b": 22.204, "c": 3.265}, "sites": [["Ti", "2a", 0, 0, 0], ["Ti", "4i", 0, 0.3857, 0], ["Ti", "4j", 0, 0.1948, 0.5], ["B", "4i", 0, 0.2722, 0], ["B", "4j", 0, 0.0816, 0.5], ["B", "4j", 0, 0.4603, 0.5]], "relaxed_in": "r²SCAN", "starting_structure": "a calculated one, made by putting other elements into a structure from the Materials Project or the Crystallography Open Database and relaxing it with the learned potential PET-OMat"}, "ground_state": {"method": "r²SCAN", "program": "dft", "energy_above_hull_meV_per_atom": 3, "magnetic_order": "none"}, "notes_on_the_results": {"notes": ["As the potential relaxes it, without DFT, the vacancy is lowest at B3. It is 0.06 eV higher at B2 and 0.25 eV higher at B1.", "The potential's figures are counted from its own lowest form, which it puts 0.06 eV below the one that is lowest in r²SCAN.", "The path also needs 2 other kinds of hop, with lower saddles, which this calculation left to the potential.", "In the potential, and before any correction for the cell's size, the limiting hop has a resting place on the way, 1.33 eV below the saddle.", "On the potential's vacancy and saddle, r²SCAN found forces of 0.14 eV/Å (rms). Relaxing them in r²SCAN moved atoms by up to 0.16 Å. That took 1 step for the vacancy and 1 step for the saddle.", "Of 21 candidate hops, the potential has a finished band for 8. The search dropped 13 of the 21 beforehand, for lying over about 5 eV halfway or for sliding to another resting place. With no correction for the cell's size, it has the limiting hop's top at 6.01 eV. The lowest hops that this calculation left to the potential are one from B3 to B3, of 1.76 Å along b, with its top at 1.63 eV; one from B2 to B3, of 1.78 Å in the ab plane, at 1.78 eV; one from B1 to B1, of 1.81 Å in the ab plane, at 1.88 eV.", "The easiest path, which crosses the crystal along a, takes 1.51 eV, by a calculation that rests partly on structures which only the potential relaxed.", "The potential's own barrier is rough, as any over 3 eV is, since a potential learns few cells that are so squeezed.", "In the supercell the potential has 1.78 eV for the saddle that limits its own easiest path, and on the same structures, with no atom moved, a second potential, PET-OMat, has 1.66 eV."]}, "run_times": {"this_property": ["The learned potential PET-MAD, relaxations and nudged elastic bands for a vacancy's hops, then single points of the smaller cell in PET-OMat (98 atoms, at least 8 paths, minima and saddles relaxed again with 296 atoms): 73 min on 16 vCPUs (AMD EPYC).", "The learned potential PET-MAD, finite-difference Hessian to precondition DFT's steps, 3 runs (98 atoms): 1.8 to 2.7 min each on 4 vCPUs (AMD EPYC), summing to 7.1 min.", "r²SCAN single point, 7 runs (98 atoms, 75 k-points): 81 s to 3.4 min each on 16 vCPUs (AMD EPYC), summing to 15 min.", "Together these used 24 vCPU-hours."]}}